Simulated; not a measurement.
{"material": "amorphous Hf₆₄Ti₃₆ oxide", "family": "amorphous high-κ oxides", "design": {"base": "Hf", "second": "Ti", "second_percent": 36, "third": null, "third_percent": 0, "fourth": null, "fourth_percent": 0, "nitrogen": 0}, "nominal_atomic_percent": {"Hf": 21.33, "O": 66.67, "Ti": 12.0}, "method": "One cell of this glass, which learned potentials quenched from the melt and DFT then relaxed. One cell's values scatter about the glass's. Springs kept the hot anions from pairing. So fast a quench leaves more disorder than a real glass has, and the composition may really crystallise or unmix. VASP then calculated the cells in r²SCAN+rVV10 at one k-point, without spin. A learned potential proposes how the ions follow a strain or a field, and directions in which it slides are pinned. That can leave one cell's modulus a fifth too high. The moduli are Voigt's averages, an upper bound. Neighbours are counted within 1.32 times the cation's usual distance to its three nearest anions, and their means are over the cations. The mean bond length averages each kind of bond's median. The formation energy is from the elements' crystals and molecules, with no correction. The electrons' responses are plain r²SCAN's. The spectrum is of independent electrons on a finer mesh, with the empty bands raised by HSE06's shift. Tauc's line is fitted where α is 30,000 to 200,000 per cm, and no gap is given where it ends well below the cells' lowest transitions. The index is at 633 nm, from ε∞ in a finite field, with that spectrum's dispersion.", "check_against_measurements": {"summary": "Against measurements on dense films and bulk glasses of oxides and oxynitrides, this method's mean error, and its root-mean-square error in a change, were: density 1% low and 5% (45 cases); Young's modulus 18% low and 21% (29 cases); index 1% high and 3% (34 cases); dielectric constant κ 3% low and 37% (76 cases); Tauc gap 13% low and 23% (31 cases, and 1 with no value). Over amorphous materials of all sorts, they were 1% high and 2% for 50 bond lengths, and 1% high and 13% for 53 coordination numbers. No formation energy or thermal conductivity was compared.", "properties": {"density": {"bar": "met", "least_change_taken_as_resolved": "12%"}, "Young's modulus": {"bar": "missed, with an error in a change of 21% (23% among films), against a bar of 11% and 64% for predicting no change", "least_change_taken_as_resolved": "26%"}, "refractive index": {"bar": "missed, with an error in a change of 4.1% among films, against a bar of 3.5% and 19% for predicting no change", "least_change_taken_as_resolved": "7%"}, "dielectric constant κ": {"bar": "missed, with an error in a change of 37% (45% among films), against a bar of 15% and 90% for predicting no change", "least_change_taken_as_resolved": "57%"}, "Tauc gap": {"bar": "missed, with an error in a change of 23%, against a bar of 9% and 39% for predicting no change", "least_change_taken_as_resolved": "26%"}, "mean bond length": {"bar": "missed, with an error in a change of 2.7% among films, against a bar of 2% and 22% for predicting no change", "least_change_taken_as_resolved": "4%"}, "mean coordination number": {"bar": "missed, with an error in a change of 13% (15% among films), against a bar of 10% and 69% for predicting no change", "least_change_taken_as_resolved": "17%"}}}, "atoms_in_the_cell": {"Hf": 21, "O": 66, "Ti": 12}, "density_g_per_cm3": 7.287, "youngs_modulus_gpa": 143.911, "mean_coordination": 6.121, "mean_bond_length_angstrom": 2.06, "formation_energy_ev_per_atom": -3.557, "static_dielectric_constant": 18.723, "refractive_index": 2.155, "tauc_gap_ev": 4.389, "bulk_modulus_gpa": 110.482, "shear_modulus_gpa": 56.088, "electronic_dielectric_constant": 4.462, "hse06_gap_between_levels_at_gamma_ev": 4.271, "failures": [], "structure_from_the_learned_potential": {"cubic_cell_side_angstrom": 10.723, "positions_angstrom": {"Hf": [[5.489, 0.774, 2.15], [9.857, 8.125, 4.988], [8.287, 5.735, 7.342], [7.742, 0.029, 5.368], [4.187, 5.935, 3.916], [10.435, 10.675, 7.344], [4.632, 2.117, 9.767], [4.998, 3.972, 1.753], [7.538, 9.055, 2.241], [7.801, 6.151, 3.508], [6.132, 3.597, 4.972], [7.711, 2.514, 7.604], [2.258, 7.734, 5.371], [3.174, 7.203, 0.754], [9.549, 3.015, 5.105], [4.864, 7.034, 7.629], [2.375, 3.43, 4.507], [10.554, 1.521, 10.174], [2.552, 1.585, 7.243], [0.748, 7.075, 8.403], [6.957, 6.448, 10.377]], "O": [[1.596, 8.361, 1.657], [1.985, 5.65, 0.495], [7.391, 8.544, 10.136], [2.315, 7.683, 9.614], [5.959, 9.722, 5.966], [6.987, 1.96, 5.651], [8.367, 6.675, 5.452], [3.754, 1.103, 0.984], [8.648, 9.406, 3.902], [6.327, 2.956, 9.056], [4.192, 5.153, 8.031], [10.191, 0.959, 1.321], [9.55, 10.362, 9.297], [4.29, 4.219, 5.413], [8.554, 3.169, 1.311], [8.905, 1.402, 4.0], [5.751, 9.446, 1.344], [1.54, 0.441, 2.876], [9.827, 6.995, 3.148], [7.709, 6.982, 1.569], [6.026, 5.077, 3.498], [0.451, 3.337, 4.129], [0.823, 9.125, 8.223], [0.367, 7.142, 6.312], [1.221, 0.35, 6.071], [3.451, 7.768, 3.634], [1.451, 5.138, 8.506], [8.163, 4.983, 9.507], [3.57, 9.297, 0.192], [4.661, 1.571, 7.442], [9.126, 9.481, 6.335], [5.51, 2.479, 3.252], [3.841, 3.753, 0.152], [6.329, 10.389, 3.722], [3.887, 10.297, 3.129], [9.338, 7.318, 8.374], [5.957, 2.349, 0.73], [6.414, 7.805, 3.626], [7.179, 0.452, 7.607], [0.935, 8.983, 4.51], [4.835, 7.099, 5.64], [2.891, 2.738, 8.918], [6.469, 4.811, 0.643], [6.71, 6.63, 8.226], [7.532, 0.409, 1.66], [3.337, 4.172, 2.962], [1.94, 3.429, 6.528], [8.808, 2.328, 9.415], [0.789, 3.16, 10.694], [8.208, 4.223, 4.219], [9.287, 3.97, 6.942], [1.426, 10.708, 10.674], [3.403, 9.461, 5.519], [9.403, 9.058, 1.125], [10.513, 7.333, 10.473], [3.137, 10.584, 8.291], [3.052, 1.584, 5.012], [5.039, 7.193, 10.272], [2.699, 7.056, 7.25], [2.361, 5.667, 5.029], [4.408, 6.082, 1.859], [5.036, 8.886, 8.351], [5.494, 0.209, 9.659], [9.282, 1.42, 6.513], [6.847, 4.323, 6.75], [0.752, 1.354, 8.375]], "Ti": [[2.107, 4.172, 10.13], [2.279, 10.679, 4.481], [7.578, 3.44, 10.506], [5.425, 9.187, 10.262], [2.547, 10.545, 1.506], [5.446, 10.633, 7.624], [2.734, 5.055, 7.061], [9.199, 8.695, 9.849], [10.621, 7.766, 1.535], [8.825, 1.578, 2.163], [5.023, 9.034, 4.391], [2.242, 9.579, 9.426]]}}, "structure_relaxed_by_dft": {"cubic_cell_side_angstrom": 10.702, "positions_angstrom": {"Hf": [[5.495, 0.774, 2.14], [9.83, 8.089, 4.985], [8.27, 5.723, 7.339], [7.739, 0.021, 5.356], [4.17, 5.933, 3.905], [10.413, 10.655, 7.337], [4.617, 2.122, 9.746], [4.992, 3.965, 1.755], [7.532, 9.025, 2.234], [7.772, 6.125, 3.504], [6.1, 3.581, 4.977], [7.687, 2.511, 7.593], [2.251, 7.717, 5.376], [3.192, 7.21, 0.757], [9.511, 2.997, 5.1], [4.829, 7.027, 7.638], [2.344, 3.44, 4.482], [10.535, 1.524, 10.16], [2.546, 1.596, 7.216], [0.758, 7.052, 8.403], [6.932, 6.425, 10.345]], "O": [[1.592, 8.353, 1.646], [1.997, 5.664, 0.477], [7.366, 8.521, 10.109], [2.327, 7.691, 9.596], [5.934, 9.726, 5.94], [6.99, 1.954, 5.64], [8.334, 6.649, 5.441], [3.755, 1.129, 0.966], [8.625, 9.37, 3.899], [6.321, 2.948, 9.053], [4.186, 5.13, 8.031], [10.193, 0.914, 1.318], [9.558, 10.342, 9.288], [4.244, 4.219, 5.411], [8.548, 3.14, 1.325], [8.887, 1.369, 4.007], [5.746, 9.418, 1.34], [1.551, 0.471, 2.869], [9.79, 6.971, 3.144], [7.675, 6.966, 1.563], [5.998, 5.061, 3.51], [0.423, 3.317, 4.102], [0.855, 9.104, 8.173], [0.36, 7.105, 6.31], [1.217, 0.349, 6.067], [3.434, 7.769, 3.621], [1.448, 5.12, 8.494], [8.144, 4.969, 9.478], [3.575, 9.301, 0.194], [4.661, 1.593, 7.399], [9.116, 9.456, 6.327], [5.491, 2.466, 3.255], [3.85, 3.759, 0.136], [6.325, 10.36, 3.702], [3.886, 10.27, 3.101], [9.317, 7.3, 8.362], [5.959, 2.34, 0.731], [6.378, 7.785, 3.631], [7.168, 0.442, 7.598], [0.926, 8.964, 4.505], [4.784, 7.103, 5.642], [2.884, 2.751, 8.884], [6.475, 4.796, 0.652], [6.684, 6.615, 8.2], [7.531, 0.398, 1.655], [3.334, 4.17, 2.95], [1.902, 3.428, 6.501], [8.796, 2.324, 9.397], [0.807, 3.151, 0.003], [8.172, 4.195, 4.204], [9.252, 3.957, 6.923], [1.435, 10.691, 10.648], [3.384, 9.455, 5.504], [9.389, 9.012, 1.124], [10.514, 7.331, 10.433], [3.17, 10.59, 8.273], [3.026, 1.598, 5.004], [5.011, 7.175, 10.225], [2.691, 7.028, 7.249], [2.333, 5.66, 5.001], [4.411, 6.07, 1.852], [5.041, 8.88, 8.328], [5.496, 0.222, 9.645], [9.26, 1.408, 6.508], [6.814, 4.309, 6.749], [0.767, 1.349, 8.37]], "Ti": [[2.11, 4.173, 10.112], [2.256, 10.66, 4.481], [7.565, 3.413, 10.501], [5.419, 9.186, 10.24], [2.554, 10.548, 1.501], [5.432, 10.625, 7.596], [2.741, 5.02, 7.037], [9.175, 8.673, 9.83], [10.616, 7.725, 1.529], [8.835, 1.55, 2.169], [5.009, 9.025, 4.364], [2.241, 9.578, 9.39]]}}, "run_times": ["melt and quench on the learned potential PET-MAD-S 1.6 (with VASP's single points, to correct its pressure), 5 runs (99 to 102 atoms): 3,568 to 11,456 s each on 4 vCPUs (AMD EPYC, Intel Xeon).", "r²SCAN+rVV10 relaxation in VASP, 6 runs (99 to 102 atoms): 411 to 2,823 s each on 16 vCPUs (AMD EPYC, Intel Xeon).", "r²SCAN response to a field in VASP, 4 runs (99 to 102 atoms): 1,537 to 2,016 s each on 16 vCPUs (AMD EPYC).", "r²SCAN+rVV10 force constants in VASP, 4 runs (99 to 102 atoms): 817 to 1,241 s each on 16 vCPUs (AMD EPYC).", "r²SCAN+rVV10 elastic constants in VASP, 6 runs (99 to 102 atoms): 1,079 to 3,693 s each on 16 vCPUs (AMD EPYC, Intel Xeon).", "HSE06 levels in VASP, 4 runs (99 to 102 atoms): 197 to 320 s each on 16 vCPUs (AMD EPYC, Intel Xeon).", "r²SCAN optical spectrum in VASP, 4 runs (99 to 102 atoms): 636 to 995 s each on 16 vCPUs (AMD EPYC, Intel Xeon).", "melt and quench on the learned potential PET-MAD-S 1.6 (99 atoms): 4,744 s on 4 vCPUs (Intel Xeon)."]}